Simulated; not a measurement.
{"formula": "Cs4CuAuP2", "space_group": "C2/m", "property": "refractive index and optical absorption", "method": {"name": "r²SCAN+rVV10 by independent particles, moved to HSE06's gap, without excitons, local fields, phonons or spin–orbit coupling", "program": "dft", "known_error": "In our tests on 54 crystals with direct gaps over 1.2 eV, it missed the refractive index measured below the gap by 3% on average, while Abbe numbers were about a quarter too high, and absorption near the edge was often only half the measured."}, "notes": ["If p, d or f levels of Au form a band edge, spin–orbit coupling mixes them, which can brighten a weak or forbidden transition, though not one that parity forbids, and can shrink the spread between polarisations.", "The onsets share the error of HSE06's gap. In our tests on 80 compounds of Cu or Ag, HSE06 missed the measured gap by 0.35 eV on average, and was usually too narrow."], "caution": "Some of these results are doubtful; see the notes after them.", "structure": {"cell": {"a": 7.604, "b": 10.903, "c": 6.303, "beta": 90.74}, "sites": [["Cs", "8j", 0.1495, 0.3301, 0.2511], ["Cu", "2a", 0, 0, 0], ["Au", "2c", 0, 0, 0.5], ["P", "4i", 0.2224, 0, 0.2328]], "relaxed_in": "r²SCAN+rVV10", "starting_structure": "a calculated one from the Open Quantum Materials Database"}, "values": {"refractive_index_at_long_wavelengths": 2.59, "electronic_permittivity": 6.69, "refractive_index_at_589_nm": 3.06, "refractive_index_at_589_nm_by_polarisation": {"along b": 2.56, "along a": 2.95, "along c": 3.6}, "birefringence_at_long_wavelengths": 0.453, "birefringence_at_589_nm": 1.032, "abbe_number": null, "onset_of_direct_absorption_at_1_per_μm_eV": 1.63, "onset_above_band_gap_eV": 0.22, "onset_of_direct_absorption_at_10_per_μm_eV": 2.2, "direct_absorption_at_589_nm_per_μm": 8.6, "efficiency_of_an_ideal_solar_cell_0.5_μm_thick_by_direct_absorption_percent": 25.2}, "ground_state": {"method": "r²SCAN+rVV10", "program": "dft", "energy_above_hull_meV_per_atom": 0, "magnetic_order": "none"}, "notes_on_the_results": {"notes": ["Every transition is moved up by 0.46 eV, which makes the least direct gap 1.54 eV, as in HSE06. The band gap in HSE06 is 1.41 eV, and without phonons nothing is absorbed between the two.", "The transition across r²SCAN+rVV10's least direct gap, at Γ, is weak: its Kane energy 2|p|²/m is 0.40 eV, as a mean over polarisations. The first transition at that point whose mean Kane energy is 1 eV or more lies 0.97 eV higher.", "Some polarisation reaches 1 per μm at 1.57 eV, and at 1.91 eV all of them do, a spread of 0.34 eV. The first polarisation lies along b and the last nearly perpendicular to the ab plane, 90° apart.", "Up to 9 eV, the mean ε₂, smoothed by 0.1 eV, has a peak of 7.1 at 3.6 eV.", "Light of 589 nm lies above the direct gap, so the index there is the real part of a complex one, which we haven't tested and which can change fast with the wavelength. The mean index rises by 0.1099 from 656 to 486 nm, for an Abbe number of 18.8, which doesn't count, since the crystal absorbs at or near those wavelengths.", "Sunlight (AM1.5G) offers 32.5 mA/cm² above the band gap of 1.41 eV, of which a film 500 nm thick on a mirror, with no reflection at its front, absorbs 24.8 by direct transitions. With only the radiative loss of a perfect absorber with that gap, a film's efficiency would be 25.2%.", "The remaining notes are on the crystal's structure and ground state.", "At its size, the gap in r²SCAN+rVV10 is typically 20 to 40% too narrow, by our tests, and can be under half the real one."]}, "run_times": {"this_property": ["HSE06 single point with band energies (8 atoms, 64 k-points, bands at 2 k-points): 26 s on 16 vCPUs (Intel Xeon).", "r²SCAN+rVV10 single point with independent-particle optics (8 atoms, 72 k-points, 36-point k-mesh for the optics, 88 bands, k·p interpolation between the k-points): 48 s on 4 vCPUs (Intel Xeon).", "r²SCAN+rVV10 single point with independent-particle optics (8 atoms, 72 k-points, 1 k-point for the optics, 14 empty bands): 44 s on 4 vCPUs (Intel Xeon).", "Together these used 13 vCPU-minutes."]}}